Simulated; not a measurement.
{"property": "hyperfine couplings of a paramagnetic defect, as ESR and ENDOR would see them", "host": "SiGe, ordered as zinc blende (the real alloy is random)", "formula": "SiGe", "defect": "B on a site of Ge next to a vacancy of Si", "symbol": "B_Ge–v_Si", "charge": -1, "spin_S": "1", "method": "Every coupling is calculated by DFT, and not measured, in the plane-wave PAW program VASP 6.6.1 (a patched build), with the tensors as in Szász, Hornos, Marsman and Gali (Phys. Rev. B 88, 075202). Each is under its method's name: the screened hybrid HSE06; DD-PBE0, an unscreened hybrid with a share of 1/ε∞ = 0.081 of exact exchange (with ε∞ from HSE06 in our DFT code); the meta-GGA r²SCAN; or the GGA PBEsol. With less exact exchange a trapped carrier tends to spread further. The cell has 216 sites, on r²SCAN's lattice from our DFT code, with the Γ point alone, a cutoff of 400 eV and the PAW files B, Ge_GW and Si_GW. The starting structure and the spin came from an earlier search over sites, shapes and spins, in r²SCAN and HSE06 in our DFT code. HSE06 relaxed it at that spin, aiming at forces under 0.05 eV/Å. Each method was then made self-consistent at that one structure and spin, from HSE06's orbitals. To show the one k-point's error, which is probably smaller in the hybrids, PBEsol was also run on a 2×2×2 Monkhorst–Pack mesh. The contact term includes VASP's perturbative term for the core's polarisation at B, which VASP finds with a GGA's potential in every method. It leaves out the frozen core's polarisation at Ge and Si. No quadrupole coupling is given for Ge, as the field gradient there depends too much on the PAW file or on spin–orbit coupling. No zero-field splitting is given, since this method can't give one for spins on heavier atoms or on separate anions. The calculation is scalar-relativistic, with no spin–orbit coupling, and so has no g shift and no orbital term. It has no vibrations either. Nuclear spins, moments and abundances are from EasySpin's table, after Stone (IAEA INDC(NDS)-0658 and 0650).", "lab_check": "For nuclei other than transition-metal guests' own, the method passed its check against 73 measured couplings of 45 centres: HSE06's median error in a coupling's size was 7%, with 65 within 30%. DD-PBE0's was 7%, r²SCAN's 10% and PBEsol's 19%. HSE06's median error in 16 measured quadrupole couplings' sizes was 8%, and 58 of 71 centres had the point group of their source's model. Signs weren't checked, and many of the measured values were read from abstracts or from others' tables. Another 8 measured centres have no finished calculation.", "known_error": "In tests in HSE06 on a few centres, the largest coupling of the atom with the most spin changed by up to 7% in a cell twice as large (5 centres, in SiC, AlN, Si₃N₄ and HfO₂), by up to 3% with a higher cutoff and finer grids (9 centres), and by under 1% when relaxed further (10). In the first two of those tests, weaker couplings changed by up to 11% and 6%. All of those were at the Γ point. For five more centres in smaller cells of InGaZnO₄, In₂O₃ and ZnO, three of them at a mean-value point, the higher cutoff and finer grids changed none by over 4%. In narrower gaps the spin reaches further, and the errors are larger: for Se⁺ in Si, in PBEsol, 512 sites on a mesh changed the nearest Si's coupling by about 20%, and a weaker one by over a factor of two. Each PAW file was tested on a few small radicals or free ions, against all-electron X2C in PySCF in the same functional, with the coupling's operator by our own code. Each isotope below has VASP's error in a for the worst test with s-like spin, and for the worst with pure p or d spin, whose a comes from polarisation alone, where there was such a test. Those errors are percentages of the all-electron HSE06 value, and a positive one lies on the side away from zero. With p or d spin, much of r²SCAN's and PBEsol's difference from HSE06 in a is this error in the core's treatment, so b and the atoms' spins compare the functionals more fairly. The field gradients weren't tested in that way. Quadrupole couplings of B, Zn, Ga, Ge and In may be somewhat off. Searching 61 defects again, with three times the random moves, found a lower state at 7 of their 183 stable charges (4%).", "definitions": "Couplings are for H = S·A·I, with the state's whole spin S, and include the sign of the isotope's magnetic moment. The isotropic part a is the contact term. The axial part b is half of the dipolar principal value of largest size, so an axial tensor has a + 2b along its axis and a − b across it. At g = 2, 28.0 MHz splits a line by 1 mT. Vzz is the electric field gradient's principal value of largest size, and η is |Vxx − Vyy|/|Vzz|. In the methods other than HSE06, b and Vzz are from the principal values whose axes lie nearest to HSE06's. An atom's spin is the net spin, in electrons, of all the space that is nearer to it than to any other atom, so a vacancy's is shared among its neighbours. The parts by angular momentum are those within its PAW sphere, which misses much of a diffuse orbital and can take in some of a neighbour's. Places are in Å from the defect's middle. They and the axes are in the Cartesian frame of the primitive cell below. A small v is a vacancy.", "notes": ["Another state, with S = 0, was relaxed too, and in HSE06 lies 0.10 eV above this one, which is too close to tell which is the ground state.", "In PBEsol on the mesh a level is partly filled, or a filled one lies above an empty one, so there the state isn't a gapped ground state at this spin."], "structure_in_HSE06": {"in_words": "One B lies 0.55 Å from a 4-fold site of Ge, with 3 Si at 2.04 Å. A 4-fold site of Si is empty, 2.95 Å from the B.", "atoms_as_element_x_y_z_spin": ["B -0.85 0.85 0.85 0.00", "Si -1.80 1.80 -0.68 0.00", "Si -1.80 -0.68 1.80 0.00", "Si 0.68 1.80 1.80 0.00", "Ge 2.11 -2.11 0.35 0.33", "Ge -0.36 -2.12 -2.10 0.33", "Ge 2.12 0.36 -2.10 0.33"]}, "spin_on_all_atoms_by_element": {"HSE06": {"B": 0.0, "Ge": 1.35, "Si": 0.65}, "DD-PBE0": {"B": 0.0, "Ge": 1.28, "Si": 0.71}, "r²SCAN": {"B": 0.0, "Ge": 1.32, "Si": 0.68}, "PBEsol": {"B": 0.01, "Ge": 1.22, "Si": 0.77}, "PBEsol on the mesh": {"B": 0.01, "Ge": 1.25, "Si": 0.74}}, "isotopes": {"¹¹B": {"I": "3/2", "γ/2π_MHz/T": 13.663, "Q_barn": 0.04059, "natural_abundance_percent": 80.1, "tests_on_radicals": {"with s-like spin": {"all_electron_a_in_HSE06_MHz": 375, "VASP's_error_percent": {"HSE06": 1, "r²SCAN": 2, "PBEsol": 4}}, "with pure p spin": {"all_electron_a_in_HSE06_MHz": -22.0, "VASP's_error_percent": {"HSE06": 99, "r²SCAN": -81, "PBEsol": 5}}, "VASP's_error_in_b_in_HSE06_percent": 2}}, "⁷³Ge": {"I": "9/2", "γ/2π_MHz/T": -1.49, "Q_barn": -0.19, "natural_abundance_percent": 7.73, "tests_on_radicals": {"with s-like spin": {"all_electron_a_in_HSE06_MHz": -209, "VASP's_error_percent": {"HSE06": 1, "r²SCAN": -2, "PBEsol": 1}}, "with pure p spin": {"all_electron_a_in_HSE06_MHz": -60.2, "VASP's_error_percent": {"HSE06": -3, "r²SCAN": -14, "PBEsol": 0}}, "VASP's_error_in_b_in_HSE06_percent": 1}}, "²⁹Si": {"I": "1/2", "γ/2π_MHz/T": -8.465, "natural_abundance_percent": 4.6832, "tests_on_radicals": {"with s-like spin": {"all_electron_a_in_HSE06_MHz": -416, "VASP's_error_percent": {"HSE06": 1, "r²SCAN": -5, "PBEsol": 2}}, "with pure p spin": {"all_electron_a_in_HSE06_MHz": -145, "VASP's_error_percent": {"HSE06": 3, "r²SCAN": -15, "PBEsol": 8}}, "VASP's_error_in_b_in_HSE06_percent": -1}}}, "about_the_shells": "No symmetry was imposed on the runs. The approximate point group has those of the crystal's operations that keep the nearby atoms within 0.07 Å (0.2 Å in a flexible network, if its bonds match), and the main spins and their couplings within 15%, in HSE06 or on a mesh if one was run. Spins and tensors are averaged over it, since the supercell and its k-point often have less symmetry than the defect. Where they split like nuclei by more than that, the group found is too low. A shell is the nuclei of one element that lie about as far from the defect's middle and whose principal values match within about 5% of the largest, by symmetry or by chance. Its values are their mean, and its place, neighbours and axis are those of one of them. Only the defect's own atoms, those with the most spin and the most strongly coupled are given, and none that lies nearly as close to the defect's image in the next cell. The values are for one frozen structure, whose spin can be gathered on fewer atoms than ESR finds. A real centre that hops or tunnels between like distortions shows their average, and one on another of the host's sites may differ.", "approximate_point_group": "C3v", "shells": [{"nucleus": "¹¹B", "count": 1, "role": "the defect's own", "place_Å": "-0.85 0.85 0.85", "from_the_nearest_atom_with_the_most_spin_Å": 4.22, "neighbours": "3 Si at 2.04 Å", "spin_on_each_atom": {"HSE06": -0.004, "DD-PBE0": 0.002, "r²SCAN": -0.001, "PBEsol": 0.009, "PBEsol on the mesh": 0.015}, "isotropic_a_MHz": {"HSE06": -0.42, "DD-PBE0": -0.29, "r²SCAN": 0.0, "PBEsol": 0.07, "PBEsol on the mesh": 0.39}, "core's_part_of_a_in_HSE06_MHz": -0.1, "axial_b_MHz": {"HSE06": -0.28, "DD-PBE0": -0.29, "r²SCAN": -0.36, "PBEsol": -0.24, "PBEsol on the mesh": 0.14}, "principal_values_in_HSE06_MHz": [-0.99, -0.14, -0.14], "axis_of_b_in_HSE06": "0.58 -0.58 -0.58", "quadrupole_coupling_eQVzz/h_MHz": {"HSE06": 4.05, "DD-PBE0": 3.6, "r²SCAN": 3.71, "PBEsol": 3.19, "PBEsol on the mesh": 3.41}, "η_in_HSE06": 0.0}, {"nucleus": "⁷³Ge", "count": 3, "role": "the one with the most spin in HSE06", "place_Å": "2.12 0.36 -2.10", "neighbours": "3 Si at 2.42 Å", "spin_on_each_atom": {"HSE06": 0.326, "DD-PBE0": 0.286, "r²SCAN": 0.304, "PBEsol": 0.244, "PBEsol on the mesh": 0.265}, "spin_in_its_sphere_in_HSE06": {"s": 0.062, "p": 0.134, "d": 0.001}, "isotropic_a_MHz": {"HSE06": -112, "DD-PBE0": -98.8, "r²SCAN": -105, "PBEsol": -87.2, "PBEsol on the mesh": -89.0}, "axial_b_MHz": {"HSE06": -7.04, "DD-PBE0": -6.04, "r²SCAN": -6.69, "PBEsol": -4.93, "PBEsol on the mesh": -5.43}, "principal_values_in_HSE06_MHz": [-127, -106, -105], "axis_of_b_in_HSE06": "0.57 0.59 -0.57"}, {"nucleus": "²⁹Si", "count": 6, "place_Å": "-1.86 -3.56 -0.87", "from_the_nearest_atom_with_the_most_spin_Å": 2.42, "neighbours": "4 Ge at 2.40 to 2.42 Å", "spin_on_each_atom": {"HSE06": 0.06, "DD-PBE0": 0.059, "r²SCAN": 0.059, "PBEsol": 0.057, "PBEsol on the mesh": 0.058}, "spin_in_its_sphere_in_HSE06": {"s": 0.004, "p": 0.017, "d": 0.003}, "isotropic_a_MHz": {"HSE06": -15.3, "DD-PBE0": -14.1, "r²SCAN": -17.2, "PBEsol": -13.1, "PBEsol on the mesh": -18.2}, "axial_b_MHz": {"HSE06": -3.13, "DD-PBE0": -3.05, "r²SCAN": -3.09, "PBEsol": -2.84, "PBEsol on the mesh": -2.63}, "principal_values_in_HSE06_MHz": [-21.5, -12.6, -11.6], "axis_of_b_in_HSE06": "0.61 0.59 -0.53"}, {"nucleus": "²⁹Si", "count": 6, "place_Å": "-4.68 -6.38 -0.85", "from_the_nearest_atom_with_the_most_spin_Å": 6.2, "neighbours": "4 Ge at 2.40 to 2.41 Å", "spin_on_each_atom": {"HSE06": 0.018, "DD-PBE0": 0.019, "r²SCAN": 0.019, "PBEsol": 0.019, "PBEsol on the mesh": 0.02}, "spin_in_its_sphere_in_HSE06": {"s": 0.001, "p": 0.007}, "isotropic_a_MHz": {"HSE06": -5.22, "DD-PBE0": -5.21, "r²SCAN": -6.62, "PBEsol": -5.48, "PBEsol on the mesh": -8.62}, "axial_b_MHz": {"HSE06": -1.14, "DD-PBE0": -1.19, "r²SCAN": -1.2, "PBEsol": -1.14, "PBEsol on the mesh": -0.96}, "principal_values_in_HSE06_MHz": [-7.5, -4.15, -4.01], "axis_of_b_in_HSE06": "0.64 0.64 -0.42"}, {"nucleus": "⁷³Ge", "count": 6, "place_Å": "4.98 3.28 -2.23", "from_the_nearest_atom_with_the_most_spin_Å": 4.09, "neighbours": "4 Si at 2.40 to 2.42 Å", "spin_on_each_atom": {"HSE06": 0.032, "DD-PBE0": 0.032, "r²SCAN": 0.032, "PBEsol": 0.03, "PBEsol on the mesh": 0.032}, "spin_in_its_sphere_in_HSE06": {"s": 0.003, "p": 0.017, "d": 0.001}, "isotropic_a_MHz": {"HSE06": -5.13, "DD-PBE0": -4.63, "r²SCAN": -5.44, "PBEsol": -4.16, "PBEsol on the mesh": -5.8}, "axial_b_MHz": {"HSE06": -0.94, "DD-PBE0": -0.91, "r²SCAN": -0.95, "PBEsol": -0.84, "PBEsol on the mesh": -0.83}, "principal_values_in_HSE06_MHz": [-7.02, -4.25, -4.12], "axis_of_b_in_HSE06": "0.59 0.60 -0.53"}, {"nucleus": "²⁹Si", "count": 3, "place_Å": "6.39 -6.39 -0.85", "from_the_nearest_atom_with_the_most_spin_Å": 6.17, "neighbours": "4 Ge at 2.40 to 2.41 Å", "spin_on_each_atom": {"HSE06": 0.012, "DD-PBE0": 0.012, "r²SCAN": 0.012, "PBEsol": 0.012, "PBEsol on the mesh": 0.013}, "spin_in_its_sphere_in_HSE06": {"s": 0.001, "p": 0.004}, "isotropic_a_MHz": {"HSE06": -4.84, "DD-PBE0": -5.24, "r²SCAN": -5.6, "PBEsol": -5.77, "PBEsol on the mesh": -5.51}, "axial_b_MHz": {"HSE06": -0.69, "DD-PBE0": -0.69, "r²SCAN": -0.69, "PBEsol": -0.61, "PBEsol on the mesh": -0.64}, "principal_values_in_HSE06_MHz": [-6.23, -4.25, -4.04], "axis_of_b_in_HSE06": "0.60 -0.60 -0.52"}, {"nucleus": "⁷³Ge", "count": 3, "place_Å": "5.00 0.52 -4.99", "from_the_nearest_atom_with_the_most_spin_Å": 4.08, "neighbours": "4 Si at 2.40 to 2.41 Å", "spin_on_each_atom": {"HSE06": 0.025, "DD-PBE0": 0.026, "r²SCAN": 0.026, "PBEsol": 0.025, "PBEsol on the mesh": 0.025}, "spin_in_its_sphere_in_HSE06": {"s": 0.003, "p": 0.014, "d": 0.001}, "isotropic_a_MHz": {"HSE06": -4.19, "DD-PBE0": -4.0, "r²SCAN": -4.47, "PBEsol": -3.85, "PBEsol on the mesh": -4.41}, "axial_b_MHz": {"HSE06": -0.77, "DD-PBE0": -0.77, "r²SCAN": -0.8, "PBEsol": -0.73, "PBEsol on the mesh": -0.71}, "principal_values_in_HSE06_MHz": [-5.73, -3.48, -3.36], "axis_of_b_in_HSE06": "0.56 0.61 -0.56"}, {"nucleus": "²⁹Si", "count": 3, "place_Å": "3.59 -0.85 -3.59", "from_the_nearest_atom_with_the_most_spin_Å": 2.42, "neighbours": "4 Ge at 2.40 to 2.42 Å", "spin_on_each_atom": {"HSE06": 0.029, "DD-PBE0": 0.03, "r²SCAN": 0.027, "PBEsol": 0.03, "PBEsol on the mesh": 0.03}, "spin_in_its_sphere_in_HSE06": {"s": 0.001, "p": 0.005, "d": 0.002}, "isotropic_a_MHz": {"HSE06": -3.32, "DD-PBE0": -4.28, "r²SCAN": -4.23, "PBEsol": -4.81, "PBEsol on the mesh": -5.14}, "axial_b_MHz": {"HSE06": -1.16, "DD-PBE0": -1.09, "r²SCAN": -1.01, "PBEsol": -0.94, "PBEsol on the mesh": -0.98}, "principal_values_in_HSE06_MHz": [-5.64, -2.62, -1.69], "axis_of_b_in_HSE06": "0.65 -0.40 -0.65"}], "agreement_between_methods": {"about": "Each is against HSE06. The overlap is 1 − Σ|s − s′|/Σ(|s| + |s′|) over all atoms, and is 1 where their spins are the same. The counts and the mean are over the shells above that have a principal value of 5 MHz or more in HSE06, and the mean is of the changes' sizes, in the principal value whose axis lies nearest to that of HSE06's largest.", "DD-PBE0": {"overlap_of_the_atoms'_spins": 0.94, "shells_with_the_same_sign_of_a": "7 of 7", "same_strongest_shell": true, "mean_change_in_the_largest_principal_value_percent": 7}, "r²SCAN": {"overlap_of_the_atoms'_spins": 0.96, "shells_with_the_same_sign_of_a": "7 of 7", "same_strongest_shell": true, "mean_change_in_the_largest_principal_value_percent": 10}, "PBEsol": {"overlap_of_the_atoms'_spins": 0.86, "shells_with_the_same_sign_of_a": "7 of 7", "same_strongest_shell": true, "mean_change_in_the_largest_principal_value_percent": 14}}, "host_crystal": {"space_group": "F-43m", "primitive_cell_Å": ["2.7734 -2.7734 0.0000", "-2.7734 0.0000 -2.7734", "2.7734 2.7734 0.0000"], "supercell_matrix": [[3, 6, 3], [3, 0, 3], [3, 0, -3]], "nearest_image_Å": 16.6}, "run_times": ["a rough start in PBEsol or PBEsol+U, an HSE06 relaxation, and the couplings in HSE06 and then in the three other methods, and in PBEsol on a mesh, in VASP (215 atoms): 9,117 s on 32 vCPUs (AMD EPYC).", "a rough start in PBEsol or PBEsol+U and an HSE06 relaxation of the other state, in VASP (215 atoms): 4,630 s on 32 vCPUs (AMD EPYC)."]}